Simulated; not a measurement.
{"formula": "Sc3MgRu2", "space_group": "P4/mmm", "property": "Raman spectrum", "method": {"name": "harmonic modes at Γ, from force constants by perturbation theory in r²SCAN", "program": "The DFT code, with our own scripts for the modes and their symmetries", "known_error": "In our tests on 8 metals, half of 23 measured Raman lines were met within 2.1%, but three were 13 to 15% off."}, "notes": ["The lines' areas aren't calculated.", "The k-points can move a metal's low modes far: in our tests a denser mesh raised one by half in one metal, and made a large imaginary one real in another."], "caution": "Some of these results are doubtful; see the notes after them.", "values": {"lines_allowed_by_symmetry": 4, "strongest_line_cm-1": null, "strongest_line_percent_of_area": null, "strongest_line_efficiency_1e-9_per_cm_per_sr": null, "total_efficiency_1e-9_per_cm_per_sr": null, "lines": [{"frequency_cm-1": 86, "symmetry": "Eg", "kinetic_energy_and_motion": "Ru 58%, Sc 42%"}, {"frequency_cm-1": 125, "symmetry": "A1g", "kinetic_energy_and_motion": "Ru 83%, Sc 17%"}, {"frequency_cm-1": 184, "symmetry": "Eg", "kinetic_energy_and_motion": "Sc 58%, Ru 42%"}, {"frequency_cm-1": 259, "symmetry": "A1g", "kinetic_energy_and_motion": "Sc 83%, Ru 17%"}], "optical_modes_by_where_symmetry_allows_them": {"Raman": "2A1g + 2Eg", "infrared": "3A2u + 3Eu"}}, "structure": {"cell": {"a": 3.243, "c": 10.778}, "sites": [["Sc", "1a", 0, 0, 0], ["Sc", "2g", 0, 0, 0.2852], ["Mg", "1d", 0.5, 0.5, 0.5], ["Ru", "2h", 0.5, 0.5, 0.1528]], "relaxed_in": "r²SCAN", "starting_structure": "a calculated one from the Materials Project"}, "ground_state": {"method": "r²SCAN", "program": "dft", "energy_above_hull_meV_per_atom": 0, "magnetic_order": "none"}, "notes_on_the_results": {"notes": ["In r²SCAN the crystal has no gap, so any laser would be in resonance.", "A separate calculation of its harmonic spectrum, by frozen waves, found no imaginary mode at its own wavevectors."]}, "run_times": {"this_property": ["r²SCAN DFPT Γ-point phonons with their ground state (6 atoms, 726 k-points): 2.3 min on 16 vCPUs (AMD EPYC)."]}}